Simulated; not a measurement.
{"formula": "Ga2O3", "space_group": "C2/m", "property": "a dopant's or impurity's charge states, levels and formation energy", "of": {"defect": "interstitial Mn"}, "series": ["Guests between the atoms in Ga2O3 (C2/m)", "Mn between the atoms in different crystals"], "results": {"r²SCAN": {"method": {"name": "r²SCAN supercell at one k-point, searched from several starting structures in PBEsol, corrected for its size, and set against HSE06's band edges, with the energies of the states that are stable or nearly so from a larger supercell of 160 atoms", "program": "VASP 6.6.1 for the supercells and the alignment of the band edges, and our DFT code for the host's permittivities, gap in HSE06 and competing phases, with our own scripts for the search, the relaxations and the size correction", "known_error": "As it's run here, against 10 measured levels of interstitials (all in Si or Ge), this method was 0.08 eV off on average, or 7% of the gap (18% at worst), where guessing mid-gap is 27% off. Any that it didn't find in the gap (2) count as at its edge. That passed our mark. The tests of the method as it's run here weren't blind: the calculation, and our rules for which values count, were refined after results on those cases had been seen, though nothing was fitted to them. Formation energies were checked only for 8 interstitial 3d metals in Si, and were 0.43 eV (16%) from measured ones on average, and mostly too low.", "formation_energies": "They are VASP's, all lowered by 0.16 eV, which is our DFT code's difference from it on single points at a charge of +3, each with its own elements. That is because VASP's PAW files here are lighter."}, "values": {"host_band_gap_in_HSE06_eV": 4.2, "stable_charges": [4, 3, 2, 1, 0], "further_charges_may_be_stable": true, "transition_levels": [{"charges": "+4/+3", "above_valence_band_eV": 1.37, "below_conduction_band_eV": 2.83}, {"charges": "+3/+2", "above_valence_band_eV": 2.39, "below_conduction_band_eV": 1.81}, {"charges": "+2/+1", "above_valence_band_eV": 3.64, "below_conduction_band_eV": 0.56}, {"charges": "+1/0", "above_valence_band_eV": null, "below_conduction_band_eV": null}], "formation_energy_with_fermi_level_at_valence_band_top_eV": {"+5": -6.45, "+4": -7.15, "+3": -5.78, "+2": -3.39, "+1": 0.25, "0": null}, "growth_for_these_energies": {"favours_the_defect": "most", "chemical_potentials_from_elements_at_0_K_eV": {"Mn": -0.87}, "in_equilibrium_with": ["solid GaO from our own calculations", "solid MnGa₂O₄ (structure by analogy)"]}, "unpaired_electrons": {"+4": 3, "+3": 4, "+2": 5, "+1": 4}, "capture_of_a_carrier": {"charge_before": 2, "captures": "hole", "zero_phonon_line_eV": 2.39, "relaxation_energy_eV": 1.74, "mean_phonon_energy_meV": null, "huang_rhys_factor": null, "classical_barrier_to_nonradiative_capture_eV": 0.06, "emission_peak_if_radiative_eV": null, "emission_width_at_300_K_eV": null}}, "bader_charges": {"method": "Bader's partition of r²SCAN's density in our DFT code, on VASP's structures and spins, in units of e. They are usually much smaller than formal charges.", "by_the_cell's_charge": {"+3": {"guest": 1.8, "nearest_neighbours": [{"element": "O", "count": 3, "mean_charge": -1.27, "in_the_perfect_crystal": -1.33}]}, "+2": {"guest": 1.42, "nearest_neighbours": [{"element": "O", "count": 4, "mean_charge": -1.33, "in_the_perfect_crystal": -1.33}]}, "+1": {"guest": 1.21, "nearest_neighbours": [{"element": "Ga", "count": 1, "mean_charge": 1.47, "in_the_perfect_crystal": 2.03}, {"element": "O", "count": 4, "mean_charge": -1.33, "in_the_perfect_crystal": -1.33}]}}}}, "HSE06": {"method": {"name": "HSE06 supercell at one k-point, with the atoms relaxed from where r²SCAN left them after a search in PBEsol, and also from where the other hybrid did, and corrected for its size, with r²SCAN's changes of energy in a larger supercell of 160 atoms", "program": "Our DFT code, after the semilocal runs in VASP 6.6.1, with our own scripts for the search, the relaxations and the size correction", "known_error": "As it's run here, against 9 measured levels of interstitials (all in Si or Ge), this method was 0.13 eV off on average, or 12% of the gap (28% at worst), where guessing mid-gap is 26% off. Any that it didn't find in the gap (2) count as at its edge. That missed our pass mark, since it lacked over a fifth of the levels. It gave no value for 1 more. The tests of the method as it's run here weren't blind: the calculation, and our rules for which values count, were refined after results on those cases had been seen, though nothing was fitted to them."}, "values": {"host_band_gap_eV": 4.21, "stable_charges": [4, 3, 2, 1, 0], "further_charges_may_be_stable": true, "transition_levels": [{"charges": "+4/+3", "above_valence_band_eV": 0.92, "below_conduction_band_eV": 3.29}, {"charges": "+3/+2", "above_valence_band_eV": 2.0, "below_conduction_band_eV": 2.2}, {"charges": "+2/+1", "above_valence_band_eV": 4.04, "below_conduction_band_eV": 0.16}, {"charges": "+1/0", "above_valence_band_eV": null, "below_conduction_band_eV": null}], "capture_of_a_carrier": {"charge_before": 3, "captures": "electron", "zero_phonon_line_eV": 2.2, "relaxation_energy_eV": 1.48, "mean_phonon_energy_meV": null, "huang_rhys_factor": null, "classical_barrier_to_nonradiative_capture_eV": null, "emission_peak_if_radiative_eV": null, "emission_width_at_300_K_eV": null}}}, "DD-RSH-CAM": {"method": {"name": "DD-RSH-CAM supercell at one k-point, with the atoms relaxed from where r²SCAN left them after a search in PBEsol, and corrected for its size, with r²SCAN's changes of energy in a larger supercell of 160 atoms", "program": "Our DFT code, after the semilocal runs in VASP 6.6.1, with our own scripts for the search, the relaxations and the size correction", "known_error": "As it's run here, against 9 measured levels of interstitials (all in Si or Ge), this method was 0.23 eV off on average, or 20% of the gap (54% at worst), and mostly too high, where guessing mid-gap is 26% off. Any that it didn't find in the gap (2) count as at its edge. That missed our pass mark, since it lacked over a fifth of the levels. It gave no value for 1 more. The tests of the method as it's run here weren't blind: the calculation, and our rules for which values count, were refined after results on those cases had been seen, though nothing was fitted to them."}, "values": {"host_band_gap_eV": 5.72, "stable_charges": [6, 4, 3, 2, 1, 0], "further_charges_may_be_stable": true, "transition_levels": [{"charges": "+6/+4", "above_valence_band_eV": 0.41, "below_conduction_band_eV": 5.31}, {"charges": "+4/+3", "above_valence_band_eV": 1.2, "below_conduction_band_eV": 4.52}, {"charges": "+3/+2", "above_valence_band_eV": 2.51, "below_conduction_band_eV": 3.21}, {"charges": "+2/+1", "above_valence_band_eV": 5.61, "below_conduction_band_eV": 0.11}, {"charges": "+1/0", "above_valence_band_eV": null, "below_conduction_band_eV": null}], "capture_of_a_carrier": {"charge_before": 3, "captures": "electron", "zero_phonon_line_eV": 3.21, "relaxation_energy_eV": 1.66, "mean_phonon_energy_meV": null, "huang_rhys_factor": null, "classical_barrier_to_nonradiative_capture_eV": null, "emission_peak_if_radiative_eV": 1.55, "emission_width_at_300_K_eV": null}}}}, "formation_energy_from_the_elements_in_mid_gap": {"about": "The guest comes from its element at 0 K, and any atom that it replaces returns to its own, so no compound limits their chemical potentials. The Fermi level is in the middle of HSE06's gap, and each method has its own lowest charge there. The elements have r²SCAN's structures and magnetic orders in each method, but for weak moments and moves worth under 0.05 eV, and any change that r²SCAN found in a larger supercell is added in each. Unless it's noted otherwise, the r²SCAN and rev-vdW-DF2 values are VASP's, shifted by our DFT code's difference from it on single points in r²SCAN. The HSE06 value comes from the same code and supercells as its levels, with no dispersion forces. The rev-vdW-DF2 value comes from single points in VASP on r²SCAN's structures and spins, at each charge within 0.5 eV of the lowest in r²SCAN. HSE06's and rev-vdW-DF2's formation energies haven't been checked against measurements. The charge in mid-gap is +3 in r²SCAN, +2 in HSE06, +3 in rev-vdW-DF2. HSE06's value rests on elemental Mn, and a hybrid is poorly suited to a magnetic metal.", "HSE06": {"program": "our DFT code", "charge": 2, "energy_eV": -0.69, "by_charge_with_fermi_level_at_valence_band_top_eV": {"+4": -7.81, "+3": -6.89, "+2": -4.89, "+1": -0.85}}}, "explaining_quantities": {"about": "These are for the first supercell, and the charges that came out stable, except those whose energy is only an estimate. Each functional relaxes from the last one's structure, and stops once it's predicted to gain under 8 meV more (16 in r²SCAN, after its first step), so distances may be a few hundredths of an Å off its own minimum, or still the last one's. One k-point can split bonds that should be equal, by as much as 6% for a soft centre in a narrow gap, and so a splitting of that size doesn't show a real distortion. A guest's move off its site may be false too. Orbitals are Kohn–Sham ones at the supercell's one k-point, which misses the band edges, and count from that functional's own valence-band top with no correction for the cell's charge, so they aren't transition levels. The nearest atoms needn't all be bonded.", "host_band_edges_on_r²SCAN's_structure_with_the_mean_potentials_aligned": {"r²SCAN": {"valence_band_top_eV": 0.0, "conduction_band_bottom_eV": 3.0}, "HSE06": {"valence_band_top_eV": -0.86, "conduction_band_bottom_eV": 3.34}}, "host_static_permittivity_in_r²SCAN_principal_values": [10.1, 10.5, 12.4], "r²SCAN": {"moments_and_shares": "within VASP's atomic spheres", "by_charge": {"+3": {"nearest_atoms_Å": {"O": [1.8, 1.82, 2.11, 2.24]}, "largest_move_of_a_host_atom_Å": 2.0, "the_cell's_moment_μB": 4, "moment_on_the_guest_μB": 3.7, "highest_filled_orbital": {"eV": 0.39, "percent_on_the_guest": 50}, "lowest_empty_orbital": {"eV": 2.31, "percent_on_the_guest": 62}}, "+2": {"nearest_atoms_Å": {"O": [1.88, 1.9, 2.05, 2.12]}, "largest_move_of_a_host_atom_Å": 1.38, "the_cell's_moment_μB": 5, "moment_on_the_guest_μB": 4.33, "highest_filled_orbital": {"eV": 1.45, "percent_on_the_guest": 65}, "lowest_empty_orbital": {"eV": 3.76, "percent_on_the_guest": 2}}, "+1": {"nearest_atoms_Å": {"O": [1.9, 1.9, 2.1, 2.15], "Ga": [2.3]}, "largest_move_of_a_host_atom_Å": 0.76, "the_cell's_moment_μB": 4, "moment_on_the_guest_μB": 3.82, "highest_filled_orbital": {"eV": 2.37, "percent_on_the_guest": 34}, "lowest_empty_orbital": {"eV": 3.77, "percent_on_the_guest": 6}}}}, "HSE06": {"moments_and_shares": "Hirshfeld's and Voronoi's, in our DFT code", "by_charge": {"+3": {"nearest_atoms_Å": {"O": [1.8, 1.81, 2.08, 2.25]}, "largest_move_of_a_host_atom_Å": 2.02, "the_cell's_moment_μB": 4, "moment_on_the_guest_μB": 3.67, "highest_filled_orbital": {"eV": 0.13, "percent_on_the_guest": 23}, "lowest_empty_orbital": {"eV": 3.82, "percent_on_the_guest": 57}}, "+2": {"nearest_atoms_Å": {"O": [1.91, 1.95, 2.0, 2.07]}, "largest_move_of_a_host_atom_Å": 1.18, "the_cell's_moment_μB": 5, "moment_on_the_guest_μB": 4.38, "highest_filled_orbital": {"eV": 0.91, "percent_on_the_guest": 51}, "lowest_empty_orbital": {"eV": 4.96, "percent_on_the_guest": 2}}, "+1": {"nearest_atoms_Å": {"O": [1.92, 1.92, 2.1, 2.15], "Ga": [2.31]}, "largest_move_of_a_host_atom_Å": 0.77, "the_cell's_moment_μB": 4, "moment_on_the_guest_μB": 3.92, "highest_filled_orbital": {"eV": 2.92, "percent_on_the_guest": 29}, "lowest_empty_orbital": {"eV": 4.98, "percent_on_the_guest": 4}}}}, "DD-RSH-CAM": {"moments_and_shares": "Hirshfeld's and Voronoi's, in our DFT code", "by_charge": {"+6": {"nearest_atoms_Å": {"O": [1.86, 1.87, 1.88, 1.89, 1.89, 1.9]}, "largest_move_of_a_host_atom_Å": 1.4, "the_cell's_moment_μB": 1, "moment_on_the_guest_μB": 3.05, "highest_filled_orbital": {"eV": -0.11, "percent_on_the_guest": 0}, "lowest_empty_orbital": {"eV": 4.58, "percent_on_the_guest": 2}}, "+3": {"nearest_atoms_Å": {"O": [1.79, 1.81, 2.07, 2.27]}, "largest_move_of_a_host_atom_Å": 2.02, "the_cell's_moment_μB": 4, "moment_on_the_guest_μB": 3.77, "highest_filled_orbital": {"eV": 0.01, "percent_on_the_guest": 0}, "lowest_empty_orbital": {"eV": 5.66, "percent_on_the_guest": 57}}, "+2": {"nearest_atoms_Å": {"O": [1.92, 1.97, 2.01, 2.07]}, "largest_move_of_a_host_atom_Å": 1.18, "the_cell's_moment_μB": 5, "moment_on_the_guest_μB": 4.52, "highest_filled_orbital": {"eV": 0.41, "percent_on_the_guest": 34}, "lowest_empty_orbital": {"eV": 6.5, "percent_on_the_guest": 3}}, "+1": {"nearest_atoms_Å": {"O": [1.95, 1.95, 2.09, 2.14], "Ga": [2.38]}, "largest_move_of_a_host_atom_Å": 0.82, "the_cell's_moment_μB": 4, "moment_on_the_guest_μB": 4.25, "highest_filled_orbital": {"eV": 3.65, "percent_on_the_guest": 20}, "lowest_empty_orbital": {"eV": 6.48, "percent_on_the_guest": 3}}}}}, "structure": {"host": {"relaxed_in": "r²SCAN", "relaxed_by": "our DFT code", "cell": {"a": 12.256, "b": 3.04, "c": 5.809, "beta": 103.81}, "sites": [["Ga", "4i", 0.0905, 0, 0.2948], ["Ga", "4i", 0.3413, 0, 0.1856], ["O", "4i", 0.1642, 0, 0.6091], ["O", "4i", 0.1733, 0, 0.0635], ["O", "4i", 0.4963, 0, 0.7562]], "starting_structure": "a measured one from the Crystallography Open Database"}, "defect_in_r²SCAN": {"supercell_vectors_Å": [[7.517, 1.52, -5.638], [-6.128, 7.599, -0.002], [4.74, 7.599, 5.643]], "the_16_nearest_atoms_from_the_guest_by_charge_Å": {"+4": [["O", 1.8, 0.01, 0.33], ["O", 0.26, -1.39, -1.19], ["O", 0.2, 1.42, -1.19], ["O", -1.92, 0.0, -0.2], ["O", -0.36, -1.35, 1.39], ["O", -0.37, 1.39, 1.39], ["Ga", -0.43, 0.03, 2.72], ["Ga", 2.1, 1.59, -0.96], ["Ga", 2.24, -1.5, -1.02], ["Ga", -2.27, 0.01, -2.02], ["Ga", -2.4, -1.57, 1.12], ["Ga", -2.39, 1.61, 1.13], ["O", -2.46, 0.02, 2.32], ["Ga", -0.73, -2.94, -1.51], ["O", 2.64, 0.09, -2.12], ["Ga", -0.75, 3.01, -1.5]], "+3": [["O", -0.5, 0.0, 1.73], ["O", 0.45, -0.06, -1.76], ["O", 1.68, 1.24, 0.28], ["O", -1.74, -1.37, -0.32], ["O", -1.82, 1.38, -0.3], ["O", 1.8, -1.41, 0.31], ["Ga", 2.32, -0.08, -1.19], ["Ga", -2.55, -0.02, 0.98], ["Ga", 0.85, 2.91, 0.14], ["Ga", -0.23, -1.61, 2.66], ["Ga", 0.97, -3.06, 0.07], ["O", -0.44, 2.98, 1.5], ["Ga", -0.66, 1.52, 2.95], ["Ga", 0.75, 1.55, -2.93], ["O", -0.35, -3.09, 1.45], ["O", 0.37, 3.0, -1.64]], "+2": [["O", 1.16, 0.09, -1.48], ["O", -0.03, 0.11, 1.9], ["O", -1.5, -1.38, -0.15], ["O", -1.48, 1.51, -0.1], ["Ga", -2.1, 0.14, 1.27], ["Ga", 2.59, 0.11, -0.27], ["O", 2.47, -1.41, 0.77], ["O", 2.48, 1.61, 0.77], ["Ga", -1.98, -1.45, -1.96], ["Ga", -1.96, 1.62, -1.92], ["Ga", 1.46, -2.91, 0.44], ["Ga", 1.37, -1.48, -2.64], ["O", 1.0, -2.88, -1.34], ["O", -1.95, -1.48, 2.32], ["Ga", 1.35, 1.65, -2.65], ["O", 0.1, -2.94, 1.72]], "+1": [["O", -0.6, -1.79, -0.22], ["O", -0.57, 1.8, -0.24], ["O", 1.05, 0.0, 1.81], ["O", 1.82, 0.04, -1.14], ["Ga", -1.65, 0.01, 1.6], ["Ga", 2.52, 0.02, 0.64], ["Ga", -1.26, 1.58, -1.93], ["Ga", -1.27, -1.59, -1.92], ["O", -2.2, 0.0, -2.06], ["O", -1.25, -1.6, 2.58], ["O", -1.26, 1.61, 2.58], ["O", -3.25, -0.01, 0.7], ["Ga", -1.07, 3.07, 1.1], ["Ga", -1.07, -3.08, 1.12], ["O", 0.16, -1.49, -3.11], ["O", 0.17, 1.52, -3.11]]}}}, "notes": {"on all the methods": ["Charges from +7 to +1 were calculated, in a supercell of 80 atoms whose images lie 9.5 Å apart. There, at one mean-value k-point, away from Γ, VASP relaxed 138 defect structures with PBEsol, and then, with r²SCAN, the best at each charge that the defect held. A relaxation stops, often at its first step in the second functional, once it is predicted to gain under 4 meV more in the first or 8 meV in the second (16 after its first step), and that gain is counted. One that runs out of steps may have up to 50 meV left. The size correction (after Kumagai and Oba) uses a static permittivity of 10.1 to 12.5 by axis. Of the structures in PBEsol, 48 began from random places, at charges of +4, +3, +2 and +1, and two of these came to no usable end. Where PBEsol left other forms near the best there, the lowest few were relaxed in r²SCAN too. Last, seven in PBEsol began from the best structure of a nearby charge. That stage, with its finds carried to nearby charges, lowered the first supercell's own state by 0.18 eV at +4. Since the first supercell's size can decide between close structures, five more of them, at charges of +4, +3 and +2, were relaxed in r²SCAN in a larger one too. So was one that came of relaxing a winner's structure at a nearby charge in the first supercell, at a charge of +3. For the charge +3 such a structure lies 0.58 eV (14% of HSE06's gap) below the earlier choice there, and 0.11 eV above it in the first supercell. It began from a structure that had won at +2, and takes the earlier one's place in both cells. For the charge +2 such a structure lies 0.42 eV (10% of HSE06's gap) below the earlier choice there, and 0.10 eV above it in the first supercell. It takes that one's place in both cells. A structure that was replaced didn't go on to the hybrids, in which it could be the lower.", "Only its likeliest places and some random ones were calculated, so a lower one may have been missed.", "A guest that takes a host atom's site, and leaves that atom between the others, can count as this defect too, but the search often misses such forms. The values aren't compared with those of the two as separate defects, which may cost less.", "Only the nearest neighbours are listed, so longer bonds may be left out.", "Every value leaves out spin–orbit coupling, which in r²SCAN hardly changes the host's gap.", "The host was relaxed with its symmetry kept. On a coarser k-mesh that both codes took, VASP's gap with the supercell's PAW files differs from our DFT code's in HSE06 by −0.022 eV (−0.5%), and in DD-RSH-CAM by −0.020 eV (−0.4%).", "DD-RSH-CAM's share of exact exchange comes from the electronic permittivity in r²SCAN, and wasn't made self-consistent. Fitted to the screening in the random-phase approximation on r²SCAN's bands, its inverse range is 1.48 Å⁻¹.", "The search can still miss a lower structure. In 91 settled defects of a random sample, twelve further random starting structures at each charge that they held lowered the least energy at some Fermi level by over 0.1 eV in 11, in r²SCAN's first supercell. The median of those falls was 0.4 eV (17% of the gap), and the largest 1.9 eV. Counting unstable charges too, 27 of 424 states fell by over 0.1 eV. This record's values include no such further random structures.", "At a charge of +4, the stage with random starts replaced the search's earlier state, for a gain of under 0.5 eV. That earlier state may not have gone on to any larger supercell or hybrid, where it could be the lower. ", "To scale any error here, 0.1 eV is 2.4% of this crystal's gap in HSE06. The tests and other runs of ours that the methods' notes cite mostly used earlier builds of the programs."], "on r²SCAN": ["Aligned by the mean electrostatic potential, HSE06's valence-band top lies 0.86 eV below r²SCAN's, and its conduction-band bottom 0.34 eV above r²SCAN's, whose gap is 3.00 eV with the supercell's settings. Unless it is said below, a deep level stays put while those edges move, so its depth changes by that edge's shift.", "With r²SCAN, VASP also relaxed the states that are stable or nearly so in a larger supercell, of 160 atoms whose images lie 12.2 Å apart, and corrected them likewise. That changed their energies by −0.02 eV at +4, −0.51 eV at +3, −0.36 eV at +2 and −0.02 eV at +1. The results include those changes, while the structures and the relaxation that follows a capture are the first cell's. Any other charge takes the change of the nearest one that was repeated, or of that one's earlier structure where the larger cell chose another. Counting from the valence-band top, and with the structures that the larger cell chose, the first cell alone gave (+4/+3) at 1.86 eV; (+3/+2) at 2.23 eV; (+2/+1) at 3.31 eV; (+1/0) not settled. A still larger cell might move (+4/+3), (+3/+2), (+2/+1) and the formation energy by up to as much again, either way.", "The level (+1/0) isn't given: a further electron may well be held like the one before it, but this method can't show how deeply. It isn't known whether the defect can turn negative.", "At a charge of +3, with four unpaired electrons and 96% of the atoms' spin on one Mn, it has 3 O at 1.80 to 2.11 Å, and 2 Ga atoms have moved 1.5 to 2.0 Å off their sites. At a charge of +2, with five unpaired electrons and 92% of the atoms' spin on one Mn, it has 4 O at 1.88 to 2.12 Å, and one Ga atom has moved 1.4 Å away from it. At a charge of +1, with four unpaired electrons and 88% of the atoms' spin on one Mn, it has 4 O at 1.90 to 2.15 Å and 1 Ga at 2.30 Å, and one Ga atom has moved 0.8 Å away from it.", "From its element at 0 K, whatever else that would form, it costs 0.87 eV less.", "The atoms then move, by 13.9 amu^½ Å in mass-weighted distance, and give 1.74 eV to phonons, so the emission peaks at 0.65 eV. Of that relaxation, 0.51 eV is the correction for the cell's size, mostly for the ions' polarisation beyond it. The motion and its forces are only those within the cell. The two states' parabolas cross 0.06 eV up, which is the classical barrier to capture without light. Any error in HSE06's gap passes into these energies. With the atoms held, the captured hole's level lies near its band as the supercell's own run has that, which needn't be at the edge from which these energies count. So it may be mixed with that band's states, which would weaken the forces, and the phonons' energy, the Huang–Rhys factor and any emission's width aren't settled. This isn't the light of a transition within Mn's own d or f shells, which wasn't calculated. By these energies so much of what the capture frees goes to phonons that it would hardly give light, so its peak is only for information. The hole is taken from its band's edge, though by this method it first traps itself in this crystal, by 0.68 eV, which would lower the zero-phonon line by as much. In our tests of an earlier version of this method in GaN, emission peaks were 0.15 to 0.9 eV too low, or 4 to 26% of its gap.", "Where Mn has a partly filled d or f shell, its levels are less sure, since r²SCAN misplaces such a shell.", "These numbers aren't settled, and are only for information. With the Fermi level at the valence-band top, the formation energy came out at 4.42 eV or less at a charge of 0. A bound isn't a run's energy, but that of the next charge with a weakly bound carrier added.", "With the Fermi level at the valence-band top, the formation energy is −4.64 eV at a charge of +7 and −5.78 eV at +6. By these runs those charges are never stable, and in a larger cell the defect may not keep them.", "O₂ is taken as no richer than at 1000 K and 1 bar, and all else is at 0 K.", "The size correction reaches 4.1 eV in the first supercell, so the energy at a charge of +5, +4 and +3 is less sure. HSE06 often makes so wide a gap too narrow, by a few tenths of an eV or, in the widest, by over 2 eV, so levels may lie further from one edge or both than is given, and one just inside the true gap may be missed. The edges' error also passes into the formation energies of charged states, and of those with a shallow or localised carrier.", "The chemical potentials rest on energies at 0 K in r²SCAN, by our DFT code, of the elements, the host and any competing phases, each relaxed within its symmetry and searched for lower magnetic states in small cells. Those phases were picked from lists of known and predicted crystals by earlier calculations and learned potentials' estimates, so one may have been missed. Unmeasured cells that seem to be only the host with a little of the guest weren't counted.", "The potentials depend on a compound of which our lists have no measured structure. If it isn't really so stable, the defect would usually cost less."], "on HSE06": ["Our DFT code then relaxed the perfect cell and nine of the defect's structures in HSE06, on the same lattice. The perfect cell's atoms moved by up to 0.02 Å, which gained 0.03 eV, and the defect's structures were given the same moves beforehand. The valence-band top and the gap of 4.21 eV are HSE06's by our DFT code for the crystal's own cell, whose atoms were relaxed likewise, but on a k-mesh and with its symmetry kept. That widened the gap by 0.01 eV.", "At each structure's end our DFT code searched for a lower electronic state, with the net spin free. The atoms were held in that search, so it can miss a state that is lower only once they have moved. For the states that count it found none more than 0.03 eV lower.", "At a charge of +7 the defect was also relaxed from the structure and spin that it has in DD-RSH-CAM, which gave no clearly lower state that it holds tightly.", "With r²SCAN, VASP also relaxed the states that are stable or nearly so in a larger supercell, of 160 atoms whose images lie 12.2 Å apart, and corrected them likewise. That changed their energies by −0.02 eV at +4, −0.51 eV at +3, −0.36 eV at +2 and −0.02 eV at +1. HSE06 wasn't run in that cell, and its energies at those charges are given the same changes. A still larger cell might move a level by up to as much again, either way. Any other charge takes the change of the nearest one that was repeated, or of that one's earlier structure where the larger cell chose another.", "As the Fermi level rises through the gap, the defect's charge goes from +4 to +3, then +2, then +1, then 0. (+4/+3) lies 0.92 eV above the valence-band top and 3.29 eV below the conduction-band bottom. (+3/+2) lies 2.00 eV above the valence-band top and 2.20 eV below the conduction-band bottom. (+2/+1) lies 4.04 eV above the valence-band top and 0.16 eV below the conduction-band bottom. (+1/0) isn't settled: at a charge of 0, a further electron may well be held like the one before it, but this method can't show by how much. It isn't known whether the defect can turn negative.", "At a charge of +3, with four unpaired electrons and 91% of the atoms' spin on one Mn, it has 3 O at 1.80 to 2.08 Å, and 2 Ga atoms have moved 1.6 to 2.0 Å off their sites. At a charge of +2, with five unpaired electrons and 88% of the atoms' spin on one Mn, it has 4 O at 1.91 to 2.07 Å, and one Ga atom has moved 1.2 Å away from it.", "The defect's own relaxation in HSE06 gained 1.35 eV at +7, 0.73 eV at +6, 0.20 eV at +5, 0.07 eV at +4, 0.06 eV at +3, 0.16 eV at +2 and 0.05 eV at +1.", "At a charge of +3 the defect can capture an electron from the conduction-band bottom, which frees 2.20 eV. The atoms then move, by 17.7 amu^½ Å in mass-weighted distance, and give 1.48 eV to phonons, so the emission peaks at 0.72 eV. Of that relaxation, 0.19 eV is the correction for the cell's size, mostly for the ions' polarisation beyond it. The motion and its forces are only those within the cell. Any error in HSE06's gap passes into these energies. So this capture's relaxation may include a step from one well to another, which one pair of parabolas doesn't describe, and no phonon energy, Huang–Rhys factor, barrier or width is given. This isn't the light of a transition within Mn's own d or f shells, which wasn't calculated. By these energies so much of what the capture frees goes to phonons that it would hardly give light, so its peak is only for information. This hybrid's light, as it's calculated here, wasn't checked against measurement.", "Where Mn has a partly filled d or f shell, its levels are less sure, since its starting structures and spins come from semilocal functionals, and a hybrid too can misplace such a shell.", "HSE06 often makes so wide a gap too narrow, by a few tenths of an eV or, in the widest, by over 2 eV, so levels may lie further from one edge or both than is given, and one just inside the true gap may be missed."], "on DD-RSH-CAM": ["Our DFT code then relaxed the perfect cell and eight of the defect's structures in DD-RSH-CAM, on the same lattice. The perfect cell's atoms moved by up to 0.06 Å, which gained 0.18 eV, and the defect's structures were given the same moves beforehand. The valence-band top and the gap of 5.72 eV are DD-RSH-CAM's by our DFT code for the crystal's own cell, whose atoms were relaxed likewise, but on a k-mesh and with its symmetry kept. That widened the gap by 0.04 eV. DD-RSH-CAM's share of exact exchange falls from 100% at short range to 26% at long range, which is the inverse of the crystal's electronic permittivity, and is half way between at 0.3 Å.", "At each structure's end our DFT code searched for a lower electronic state, with the net spin free. The atoms were held in that search, so it can miss a state that is lower only once they have moved. At a charge of +7 the state that counts is that search's, with opposed moments and no net spin, and lies 0.13 eV below the state with two unpaired electrons from which the search began, which is part of its gain on relaxing.", "With r²SCAN, VASP also relaxed the states that are stable or nearly so in a larger supercell, of 160 atoms whose images lie 12.2 Å apart, and corrected them likewise. That changed their energies by −0.02 eV at +4, −0.51 eV at +3, −0.36 eV at +2 and −0.02 eV at +1. DD-RSH-CAM wasn't run in that cell, and its energies at those charges are given the same changes. A still larger cell might move a level by up to as much again, either way. Any other charge takes the change of the nearest one that was repeated, or of that one's earlier structure where the larger cell chose another.", "As the Fermi level rises through the gap, the defect's charge goes from +6 to +4, then +3, then +2, then +1, then 0. (+6/+4) lies 0.41 eV above the valence-band top and 5.31 eV below the conduction-band bottom. It takes more than one electron at once (negative U), and there the charge +5 lies 0.25 eV higher. (+4/+3) lies 1.20 eV above the valence-band top and 4.52 eV below the conduction-band bottom. (+3/+2) lies 2.51 eV above the valence-band top and 3.21 eV below the conduction-band bottom. (+2/+1) lies 5.61 eV above the valence-band top and 0.11 eV below the conduction-band bottom. (+1/0) isn't settled: at a charge of 0, a further electron may well be held like the one before it, but this method can't show by how much. It isn't known whether the defect can turn negative.", "That puts (+4/+3) 2.82 eV, (+3/+2) 1.81 eV and (+2/+1) 0.55 eV below HSE06's conduction-band bottom.", "At a charge of +3, with four unpaired electrons and 94% of the atoms' spin on one Mn, it has 3 O at 1.79 to 2.07 Å, and 2 Ga atoms have moved 1.6 to 2.0 Å off their sites. At a charge of +6, with one unpaired electron and 59% of the atoms' spin on one Mn, it has 6 O at 1.86 to 1.90 Å, and 2 Ga atoms have moved 1.4 Å away from it.", "The defect's own relaxation in DD-RSH-CAM gained 3.11 eV at +7, 1.26 eV at +6, 0.43 eV at +5, 0.24 eV at +4, 0.21 eV at +3, 0.26 eV at +2 and 0.14 eV at +1.", "At a charge of +3 the defect can capture an electron from the conduction-band bottom, which frees 3.21 eV. Of that relaxation, 0.20 eV is the correction for the cell's size, mostly for the ions' polarisation beyond it. The motion and its forces are only those within the cell. Any error in DD-RSH-CAM's gap passes into these energies. So this capture's relaxation may include a step from one well to another, which one pair of parabolas doesn't describe, and no phonon energy, Huang–Rhys factor, barrier or width is given. This isn't the light of a transition within Mn's own d or f shells, which wasn't calculated. This hybrid's light, as it's calculated here, wasn't checked against measurement.", "Where Mn has a partly filled d or f shell, its levels are less sure, since its starting structures and spins come from semilocal functionals, and a hybrid too can misplace such a shell. At a charge of +6 the correction for the cell's size is 5.0 eV. It takes the charge as a point, and hasn't been tested here at so high a charge, so what rests on that state is less sure than usual.", "In the study in r²SCAN, the last hole at a charge of +6 is bound hardly more deeply, if at all, than one that traps itself in the perfect crystal, which gains 0.68 eV with its self-interaction avoided. So it may belong or pass to the host, and that charge may not be stable. In our tests on oxides of Zn, Cd or main-group metals, DD-RSH-CAM's gap was usually wider than the measured one, in nine of them by 0.7 eV on average. So this gap may be too wide, and levels may lie nearer one edge or both than is given.", "The search can miss holes that are trapped on separate anions, and the hybrid was given a further start for them only where its notes say so, on one choice of atoms. So a state with several holes may lie lower than any here, by some tenths of an eV or more, which would move or add levels on the valence band's side."]}, "run_times": ["HSE06 single point, with a search for lower states, in our DFT code, 2 runs (80 to 81 atoms): 228 to 322 s each on 8 vCPUs (AMD EPYC).", "HSE06 relaxation, with a search for lower states, in our DFT code, 3 runs (80 to 81 atoms): 163 to 1,663 s each on 8 vCPUs (AMD EPYC, Intel Xeon).", "HSE06 band edges of the host in our DFT code (10 atoms): 18 s on 16 vCPUs (AMD EPYC).", "HSE06 relaxation of the host's own cell in our DFT code (10 atoms): 97 s on 8 vCPUs (Intel Xeon).", "HSE06 band edges of the host in our DFT code (10 atoms): 29 s on 8 vCPUs (AMD EPYC).", "HSE06 relaxation, with a search for lower states, in our DFT code, 6 runs (80 to 81 atoms): 21 to 59 s each on one H200.", "HSE06 relaxation, with a search for lower states, in our DFT code, 2 runs (81 atoms): 30 to 44 s each on one H100.", "DD-RSH-CAM single point, with a search for lower states, in our DFT code, 2 runs (80 to 81 atoms): 378 to 595 s each on 8 vCPUs (AMD EPYC).", "DD-RSH-CAM relaxation, with a search for lower states, in our DFT code, 3 runs (80 to 81 atoms): 300 to 2,093 s each on 8 vCPUs (AMD EPYC, Intel Xeon).", "DD-RSH-CAM band edges of the host in our DFT code (10 atoms): 24 s on 16 vCPUs (AMD EPYC).", "DD-RSH-CAM relaxation of the host's own cell in our DFT code (10 atoms): 240 s on 8 vCPUs (Intel Xeon).", "DD-RSH-CAM band edges of the host in our DFT code (10 atoms): 210 s on 8 vCPUs (Intel Xeon).", "DD-RSH-CAM relaxation, with a search for lower states, in our DFT code, 7 runs (80 to 81 atoms): 18 to 127 s each on one H200.", "HSE06 single point of a reference in our DFT code (29 atoms): 1,838 s on 8 vCPUs (AMD EPYC).", "r²SCAN single point, with a search for lower states, in our DFT code, 5 runs (80 to 81 atoms): 55 to 117 s each on 8 vCPUs (AMD EPYC, Intel Xeon).", "r²SCAN single point of a reference in our DFT code (29 atoms): 104 s on 8 vCPUs (AMD EPYC)."]}